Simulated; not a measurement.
{"formula": "YZr2Cu4Si4", "space_group": "Immm", "property": "orbital make-up of the electronic states", "method": {"name": "r²SCAN, with Löwdin's projections of the states", "program": "our DFT code", "known_error": "In our tests on 61 crystals, our DFT code and VASP agreed within 0.05 eV on a centre and 1 point on a share nine times in ten, but another choice of orbitals often changes a share by 10 to 60% of itself, and typically moves a centre by 0.1 eV, or by 0.3 for an early metal's d and 0.7 for a metal's p."}, "notes": ["Our DFT code projects the states on free atoms' orbitals, made orthogonal by Löwdin's method, and our own script averages over energy, so counts and shares are approximate.", "A shell's centre is the mean energy of the middle 80% of its filled states, over all its element's atoms, and its marks are the means around their 10% and 90% points. Its count includes its share of the bonds, so a formally empty shell has one too.", "Energies are from the Fermi level, and states are counted down to −12 eV, or −17 for Y 4d, Zr 4d and Si 3p. A shell may have gaps between its marks, so its centre is a mean and needn't be a level. Weight in a distant band can pull a mark far out, and the centre too.", "Densities of states are of both spins, and are converged to about 5%, except beside narrow peaks and in dips. Those at the Fermi level are averaged over about 0.1 eV, so beside a steep edge they take in its tail.", "The rest of the states lies in shells that aren't named, such as most elements' outer s, or in no orbital, as between the atoms. Most metals' empty p shells aren't projected on, so their neighbours' counts and shares take in part of that weight.", "The d shell of Y is wide enough to take in part of the neighbours' states, so its weight in the filled states and at the Fermi level can be too high."], "structure": {"cell": {"a": 3.954, "b": 6.523, "c": 13.18}, "sites": [["Y", "2a", 0, 0, 0], ["Zr", "4j", 0.5, 0, 0.3752], ["Cu", "8l", 0, 0.3081, 0.3285], ["Si", "4h", 0, 0.1827, 0.5], ["Si", "4i", 0, 0, 0.2199]], "relaxed_in": "r²SCAN", "starting_structure": "a calculated one from the Open Quantum Materials Database"}, "values": {"filled_shells": {"Y 4d": {"electrons_per_atom": 2.5, "centre_eV": -2.91, "lower_mark_eV": -7.8, "upper_mark_eV": -0.5}, "Zr 4d": {"electrons_per_atom": 3.2, "centre_eV": -2.95, "lower_mark_eV": -7.3, "upper_mark_eV": -0.6}, "Cu 3d": {"electrons_per_atom": 9.7, "centre_eV": -4.1, "lower_mark_eV": -5.2, "upper_mark_eV": -2.8}, "Si 3p": {"electrons_per_atom": 3.2, "centre_eV": -3.79, "lower_mark_eV": -6.7, "upper_mark_eV": -1.4}}, "states_at_the_fermi_level_per_eV_per_atom": 0.41, "mean_states_per_eV_per_atom_in_ranges_from_the_fermi_level": {"−1.5 to 0 eV": 0.31, "−0.3 to 0 eV": 0.32, "0 to 0.3 eV": 0.45, "0 to 1.5 eV": 0.43}, "shares_at_the_fermi_level_percent": {"Zr 4d": 47, "Y 4d": 16, "Si 3p": 15, "Cu 3d": 9, "the rest": 13}, "states_at_the_fermi_level_per_eV_per_atom_of_its_element": {"Y 4d": 0.73, "Zr 4d": 1.08, "Cu 3d": 0.1, "Si 3p": 0.17}}, "ground_state": {"method": "r²SCAN", "program": "our DFT code", "energy_above_hull_meV_per_atom": 42, "magnetic_order": "none"}, "notes_on_the_results": {"notes": ["Within 1.5 eV of the Fermi level the density of states, per eV and atom and averaged over about 0.1 eV, is highest (0.56) at +0.30 eV. Within 1.5 eV of the Fermi level it is lowest (0.18) at −0.55 eV."]}, "run_times": {"this_property": ["Our DFT code, r²SCAN single point with density of states (11 atoms, 9×9×9 k-mesh, 17×17×17 k-mesh for the density of states): 56 s on 16 vCPUs (AMD EPYC)."]}}